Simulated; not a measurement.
{"formula": "CuZnGe2O6", "space_group": "C2/c", "property": "lattice thermal conductivity", "of": {"temperature_K": 300}, "method": {"name": "harmonic phonons by finite displacements in r²SCAN", "program": "Our DFT code for the forces and phonopy 4.13 for the interpolation, with our own scripts for the force constants and sums", "known_error": "In our tests of r²SCAN, 11 of 136 crystals with a measured structure had an imaginary mode, and in 7 crystals whose lowest mode was at 20i to 73i cm⁻¹, VASP's lay within 9 cm⁻¹ of it."}, "notes": ["Wavevectors q are in the reciprocal axes of the conventional cell.", "The remaining notes are on the crystal's structure and ground state.", "r²SCAN can choose the wrong magnetic order, or give one to a crystal that really has none."], "caution": "Some of these results are doubtful; see the notes after them.", "structure": {"cell": {"a": 9.796, "b": 9.076, "c": 5.167, "beta": 104.24}, "sites": [["Cu", "4e", 0, 0.267, 0.25], ["Zn", "4e", 0, 0.9072, 0.25], ["Ge", "8f", 0.199, 0.4073, 0.7714], ["O", "8f", 0.1173, 0.0897, 0.1347], ["O", "8f", 0.1156, 0.2543, 0.6049], ["O", "8f", 0.14, 0.434, 1.0692]], "relaxed_in": "r²SCAN", "starting_structure": "a calculated one from the Alexandria database"}, "values": {"conductivity_W_per_m_K": null}, "ground_state": {"method": "r²SCAN", "program": "our DFT code", "energy_above_hull_meV_per_atom": 54, "magnetic_order": "antiferromagnetic"}, "notes_on_the_results": {"notes": ["No conductivity was calculated, since the Boltzmann equation needs every phonon to be real.", "There are imaginary modes at 1 of the 6 wavevectors that were calculated. The lowest calculated mode is 53i cm⁻¹ at the zone-boundary point q = (1, 0, 0). It has 46% of its kinetic energy on Ge and 39% on O. O moves furthest. So the crystal would distort at 0 K, unless zero-point motion prevents it. Heat can make such a structure stable, which harmonic phonons can't show.", "The remaining notes are on the crystal's structure and ground state.", "Without a U, the gap in r²SCAN of a compound with moments on an open d shell can be several times too narrow."]}, "run_times": {"this_property": ["Our DFT code, r²SCAN single point, 139 runs (spin-polarised): from 19 s (20 atoms, 96 k-points) to 86 s (40 atoms, 48 k-points) on 16 vCPUs (AMD EPYC), summing to 2.1 h.", "Our DFT code, PBEsol+U single point, 4 runs (20 atoms, spin-polarised): from 15 s (24 k-points, light settings) to 26 s (48 k-points) on 4 vCPUs (AMD EPYC), summing to 80 s.", "Our DFT code, PBEsol+U single point (20 atoms, 180 k-points, spin-polarised): 27 s on 16 vCPUs (AMD EPYC).", "Our DFT code, PBEsol+U search for the lowest filling of the orbitals, 2 runs (20 atoms, 12 k-points, spin-polarised, light settings): 12 to 39 s each on 4 vCPUs (AMD EPYC).", "Our DFT code, PBEsol+U relaxation (20 atoms, 48 k-points, spin-polarised, 7 steps): 21 s on 16 vCPUs (AMD EPYC).", "Our DFT code, PBEsol+U single point with band energies, 2 runs (20 atoms, 180 k-points, spin-polarised): 31 s (bands at 37 k-points) and 35 s (bands at 90 k-points) on 16 vCPUs (AMD EPYC).", "Our DFT code, PBEsol+U DFPT permittivity and Born charges with their ground state (20 atoms, 75 k-points, further k-points of its own for the field's response, spin-polarised): 72 s on 16 vCPUs (AMD EPYC).", "phonopy, phonon spectrum and thermal properties from given force constants (20 atoms): 7 s on 4 vCPUs (AMD EPYC).", "phonopy, phonon density of states from given force constants (20 atoms): 4 s on 4 vCPUs (AMD EPYC).", "Together these used 34 vCPU-hours."]}}